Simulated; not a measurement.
{"formula": "Cs2Np2VSe6", "space_group": "C2/m", "property": "electric field gradients and quadrupole couplings", "method": {"name": "r²SCAN+rVV10", "program": "dft", "known_error": "In our tests on 74 crystals, none a known magnet or with a U, 83 quadrupole couplings lay typically 10% from the measured ones, but small ones can be far off, and in four salts with nearly degenerate d orbitals Fe's Mössbauer splittings were mostly 1.6 to 3 times too large."}, "notes": ["The gradients are for atoms at rest. Vzz is the tensor's principal value of largest size. A coupling is the size of eQVzz/h, for the isotope's tabulated quadrupole moment Q (Stone, IAEA, INDC(NDS)-0833, 2021). A site's number counts its element's sites in the structure's order.", "Spin–orbit coupling is left out, which can move the gradients at and beside Np. In our tests it moved some heavy elements' by next to nothing, and Bi's in Bi₂Se₃ by over half.", "The gradients are those of the magnetic state, whose order, uneven filling of the orbitals or slight distortion can give a site a gradient or an asymmetry that the structure's symmetry forbids. Where it makes a site's atoms differ, the largest is given. An NQR line leaves out the hyperfine field of that order, which would split it.", "The remaining notes are on the crystal's structure and ground state.", "A partly filled 5f shell has several states in r²SCAN, and a calculation can end in one that is up to 0.1 eV per atom above the lowest, with another gap and another ranking of the magnetic orders.", "The ground state's moments on neptunium are the spins alone, without the orbital moments that spin–orbit coupling brings. The real moments on neptunium, and their order, may be quite different, or they may vanish.", "r²SCAN puts the filled 5f levels of neptunium too high and the empty ones too low, so the real gap may be much wider than r²SCAN's.", "r²SCAN+rVV10 can choose the wrong magnetic order, or give one to a crystal that really has none."], "caution": "The crystal's structure or ground state is in some doubt; see the notes after the results.", "structure": {"cell": {"a": 7.016, "b": 12.035, "c": 8.832, "beta": 105.71}, "sites": [["Cs", "4g", 0, 0.1693, 0], ["Np", "4h", 0, 0.3326, 0.5], ["V", "2c", 0, 0, 0.5], ["Se", "4i", 0.2558, 0, 0.3208], ["Se", "8j", 0.2221, 0.1577, 0.6812]], "relaxed_in": "r²SCAN+rVV10", "starting_structure": "a calculated one from the Alexandria database"}, "values": {"sites": {"Cs": {"Vzz_1e21_V_per_m2": -12.8, "asymmetry": 0.08, "isotope": "133Cs", "quadrupole_coupling_size_MHz": 1.06, "highest_NQR_line_MHz": 0.228}, "Np": {"Vzz_1e21_V_per_m2": null}, "V": {"Vzz_1e21_V_per_m2": -1.9, "asymmetry": 0.11, "Vzz_axis": "at 55° to its shortest bond (to Se)", "isotope": "51V", "quadrupole_coupling_size_MHz": 2.39, "highest_NQR_line_MHz": 0.511}, "Se1": {"Vzz_1e21_V_per_m2": 5.48, "asymmetry": 0.07}, "Se2": {"Vzz_1e21_V_per_m2": 5.23, "asymmetry": 0.15}}}, "ground_state": {"method": "r²SCAN+rVV10", "program": "dft", "energy_above_hull_meV_per_atom": 39, "magnetic_order": "ferromagnetic", "kind_of_order_is_decided_in_this_method": false}, "notes_on_the_results": {"notes": ["In 10²¹ V/m², Vzz comes out as +8.88 (asymmetry 0.03) at Np. That isn't given as a value, since the f shell may be partly filled, and this calculation can't be relied on for which of its orbitals are filled.", "By Löwdin's projections, V's d orbitals hold 3.69 electrons, and dxy + dx²−y² − (dxz + dyz)/2 − dz² is −0.10, with z along the axis of Vzz. These counts move charge from anions to cations, so they compare only between sites with like neighbours, and to about 0.03 electron. A positive imbalance makes Vzz more positive, but uneven p orbitals, which aren't counted, often outweigh it.", "The remaining notes are on the crystal's structure and ground state.", "The magnetic order is undecided, since the lowest states are too close to rank with confidence."]}, "run_times": {"this_property": ["r²SCAN+rVV10 single point with electric field gradients (11 atoms, 108 k-points, spin-polarised): 80 s on 16 vCPUs (Intel Xeon).", "r²SCAN+rVV10 single point (11 atoms, 108 k-points, spin-polarised): 73 s on 16 vCPUs (Intel Xeon).", "Together these used 41 vCPU-minutes."]}}